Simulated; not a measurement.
{"formula": "U3O8(OH)2", "space_group": "P-1", "property": "elastic stiffness", "method": {"name": "r²SCAN, from the stresses under strains of about 1% with the atoms relaxed, at 0 K", "program": "dft", "known_error": "In our tests of r²SCAN on semiconductors and insulators without moments, the bulk modulus was typically 6% from the measured one (167 crystals), and the shear modulus 4%, mostly too high (57)."}, "notes": ["The constants are the independent ones, in Voigt's notation, with x along a and y in the plane of a and b.", "The first three moduli are a polycrystal's, as Hill's means of Reuss's and Voigt's bounds, and they give the sound speeds and the Debye temperature. The hydrostatic bulk modulus is a single crystal's, in the limit of zero pressure. The minimum conductivity is Cahill's estimate of what vibrations alone would carry in the same solid fully disordered, at high temperature, and isn't the crystal's.", "An elastically stable crystal can still have unstable vibrations.", "The values leave out spin–orbit coupling.", "The remaining notes are on the crystal's structure and ground state.", "Where empty 5f levels set the gap, that in r²SCAN can be far narrower than a hybrid functional's, and we haven't tested it against measurement.", "With spin–orbit coupling a gap in r²SCAN is usually too narrow, so it needn't be nearer the real one than the gap without."], "caution": "Some of these results are doubtful; see the notes after them.", "structure": {"cell": {"a": 5.53, "b": 5.856, "c": 7.463, "alpha": 74.6, "beta": 72.29, "gamma": 73.58}, "sites": [["U", "1a", 0, 0, 0], ["U", "2i", 0.4487, 0.5616, 0.249], ["O", "2i", 0.0994, 0.9324, 0.2277], ["O", "2i", 0.2124, 0.3776, 0.3385], ["O", "2i", 0.3033, 0.6879, 0.9585], ["O", "2i", 0.3048, 0.6795, 0.5474], ["O", "2i", 0.3084, 0.2427, 0.851], ["H", "2i", 0.116, 0.7024, 0.5918]], "relaxed_in": "r²SCAN", "starting_structure": "a calculated one from the Materials Project"}, "values": {"bulk_modulus_GPa": 58.6, "shear_modulus_GPa": 26.8, "young_modulus_GPa": 69.7, "poisson_ratio": 0.3, "elastically_stable": true, "elastic_constants_GPa": {"C11": 107, "C12": 47.3, "C13": 43.6, "C22": 82.8, "C23": 47.1, "C33": 118, "C44": 20.7, "C55": 42.5, "C66": 44.6, "C14": -11.4, "C15": -2.1, "C16": -10.5, "C24": -1.1, "C25": 9.9, "C26": -27.7, "C34": 0.7, "C35": 34.5, "C36": -21.9, "C45": -6.0, "C46": 0.3, "C56": -20.5}, "density_g_per_cm3": 6.72, "hydrostatic_bulk_modulus_GPa": 52.3, "bulk_modulus_bounds_GPa": [52.3, 64.9], "shear_modulus_bounds_GPa": [20.6, 32.9], "universal_anisotropy_index": 3.2, "bulk_over_shear_modulus": 2.19, "young_moduli_along_x_y_z_GPa": [62.3, 44.8, 59.0], "linear_compressibilities_along_x_y_z_per_TPa": [3.71, 10.2, 5.23], "longitudinal_sound_speed_km_per_s": 3.75, "transverse_sound_speed_km_per_s": 2.0, "mean_sound_speed_km_per_s": 2.23, "debye_temperature_K": 273, "minimum_lattice_thermal_conductivity_W_per_m_K": 0.73}, "ground_state": {"method": "r²SCAN", "program": "dft", "energy_above_hull_meV_per_atom": 0, "magnetic_order": "none"}, "notes_on_the_results": {"notes": ["The crystal is so anisotropic that its polycrystal's shear modulus, and what follows from that, is only a rough guide.", "The remaining notes are on the crystal's structure and ground state.", "Only estimates put some other structures of this formula higher, so one may still be lower. They rest on stored DFT results in the DFT code's r²SCAN+rVV10, shifted by a fit to the scale of the DFT code's r²SCAN. Only the shift depends on structures that a learned potential relaxed."]}, "run_times": {"this_property": ["r²SCAN relaxation in a fixed cell for the elastic constants, 13 runs (15 atoms, 96 k-points): from 33 s (3 steps) to 85 s (9 steps) on 16 vCPUs (AMD EPYC), summing to 14 min."]}}